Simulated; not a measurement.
{"formula": "BaMo2(PO4)3", "space_group": "R-3c", "property": "magnetic moments under pressure", "method": {"name": "r²SCAN+U (U = 2.7 eV on Mo), from cells of slightly less and more volume with the shape and atoms relaxed, at 0 K", "program": "dft", "known_error": "In our tests of r²SCAN on three strongly magnetic metals, the net moment's fall with pressure was within 12% of the measured one in two of them, but three times too small in YFe₂, and in 29 crystals whose d ln m/d ln V was 1 or more, another meta-GGA found no magnetic order in half, and typically differed by a factor of two in the rest."}, "notes": ["The remaining notes are on the crystal's structure and ground state.", "r²SCAN+U can choose the wrong magnetic order, or give one to a crystal that really has none."], "caution": "Some of these results are doubtful; see the notes after them.", "values": {"log_moment_slope_with_log_volume": 0.24, "hydrostatic_bulk_modulus_GPa": 123}, "structure": {"cell": {"a": 8.637, "c": 23.912}, "sites": [["Ba", "6b", 0, 0, 0], ["Mo", "12c", 0, 0, 0.1507], ["P", "18e", 0.2872, 0, 0.25], ["O", "36f", 0.0248, 0.1946, 0.9057], ["O", "36f", 0.0473, 0.2168, 0.1979]], "relaxed_in": "r²SCAN+U (U = 2.7 eV on Mo)", "starting_structure": "a measured one from the Crystallography Open Database"}, "ground_state": {"method": "r²SCAN+U", "program": "dft", "energy_above_hull_meV_per_atom": 22, "magnetic_order": "ferromagnetic", "kind_of_order_is_decided_in_this_method": false}, "notes_on_the_results": {"notes": ["With 2% less and more volume (steps of 0.02 in ln V), and the shape and atoms relaxed, in the same magnetic order, the pressure changes by +2.49 and −2.41 GPa, which is a bulk modulus of 123 GPa. Each 1% of volume changes a by 0.41% and c by 0.19%.", "The integral of the spin density's size, which is 0.30 μB per atom, changes by −0.46% when squeezed and by +0.49% when stretched, so d ln m/d ln V is 0.24. The net moment doesn't change.", "Its elastic constants didn't settle whether the structure is mechanically stable, and these results are for it with its symmetry kept.", "The remaining notes are on the crystal's structure and ground state.", "Its volume ends 6% larger than in the measured structure from which it began, which is beyond the usual error.", "The magnetic order is undecided, since the lowest states are too close to rank with confidence.", "In its magnetic order, a distortion strains the crystal by up to 0.7% and shifts atoms by up to 0.08 Å, which is averaged out in the structure that is given.", "The ground state's Fermi level lies about 0.2 eV below a gap of about 2.9 eV, with 2 holes between them for every 36 atoms.", "The crystal comes out as a metal with its U, which suits insulators: a U favours moments, and an order of charges or orbitals that would open a gap can be missed."]}, "run_times": {"this_property": ["r²SCAN+U relaxation in a fixed cell, 9 runs (36 atoms, 180 k-points, spin-polarised): from 71 s (1 step) to 4.3 min (6 steps) on 16 vCPUs (AMD EPYC), summing to 28 min."]}}